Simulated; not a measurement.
{"formula": "KMo3O9", "space_group": "C2/m", "property": "relaxed structure and ground state", "method": {"name": "r²SCAN", "program": "VASP 6.6.1", "in_general": "The crystal is relaxed with density functional theory in VASP, a plane-wave PAW code, using r²SCAN, a meta-GGA functional, with spin. DFT starts from a learned potential's guess (PET-MAD or PET-OMat) where that lies near the starting structure, and from the starting structure too where the guess goes far. A few collinear magnetic orders are tried wherever a moment survives, and the relaxation keeps the starting symmetry unless such an order lowers it. All this is at 0 K, for perfectly ordered crystals, without zero-point energy, spin–orbit coupling, a Hubbard U or long-range dispersion forces. VASP gives the energies, forces and stresses, and our own optimiser moves the atoms and the cell, with the stress corrected for the finite cutoff."}, "structure": {"cell": {"a": 14.592, "b": 7.662, "c": 6.397, "beta": 92.53}, "sites": [["K", "4i", 0.1898, 0, 0.8383], ["Mo", "4i", 0.3766, 0, 0.3619], ["Mo", "8j", 0.06, 0.2401, 0.2664], ["O", "4g", 0, 0.2407, 0], ["O", "4i", 0.0383, 0, 0.2954], ["O", "4i", 0.2755, 0, 0.4844], ["O", "4i", 0.3483, 0, 0.1013], ["O", "4i", 0.4609, 0, 0.6949], ["O", "8j", 0.0828, 0.2631, 0.5867], ["O", "8j", 0.1701, 0.2373, 0.199]], "relaxed_in": "r²SCAN", "starting_structure": "a measured one from the Crystallography Open Database", "before_relaxation": {"space_group": "C2/m", "cell": {"a": 14.299, "b": 7.737, "c": 6.394, "beta": 92.62}, "sites": [["K", "4i", 0.183, 0, 0.8351], ["Mo", "4i", 0.377, 0, 0.3594], ["Mo", "8j", 0.0601, 0.2396, 0.269], ["O", "4g", 0, 0.2415, 0], ["O", "4i", 0.0401, 0, 0.2951], ["O", "4i", 0.2739, 0, 0.4824], ["O", "4i", 0.3473, 0, 0.0967], ["O", "4i", 0.4615, 0, 0.6897], ["O", "8j", 0.0835, 0.2622, 0.5911], ["O", "8j", 0.1726, 0.2412, 0.2037]]}}, "values": {"volume_Å3_per_atom": 13.74, "density_g_per_cm3": 4.38, "formation_energy_eV_per_atom": -2.17, "cohesive_energy_eV_per_atom": 5.47, "band_gap_eV": 0.74, "least_direct_gap_eV": 0.77, "magnetic_order": "none"}, "measured": ["Measured at an unlisted temperature: a = 14.299 Å, b = 7.737 Å, c = 6.394 Å and β = 92.62° (Zeitschrift für Naturforschung B 32, 365, 1977; COD 7221173). The relaxed volume is 1.1% larger. In the measured cell, the relaxed fractional coordinates put every atom within 0.10 Å of its measured place."], "notes_on_the_results": {"notes": ["Relaxed KMo₃O₉: space group C2/m, 26 atoms in the primitive cell, 13.74 Å³ per atom, 4.38 g/cm³", "Neighbours: K has 9 O (8 at 2.63 to 2.98 and 1 at 3.40 Å) [2 more O at 3.52 Å]. Mo1 has 6 O (2 at 1.70, 2 at 1.93 and 2 at 2.41 Å, the nearest two 106° apart) [MoO₆ octahedron, uneven bonds, angles 71 to 106°]. Mo2 has 6 O (5 at 1.68 to 2.07 and 1 at 2.33 Å) [MoO₆ octahedron, uneven bonds, angles 73 to 101°]. O1 has 2 Mo at 1.88 Å (180° apart). O2 has 2 Mo at 1.88 Å (157° apart) and 1 K at 3.40 Å. O3 and O4 have 1 Mo at 1.70 Å and 1 K at 2.63 to 2.80 Å. O5 has 4 Mo (2 at 2.03 and 2 at 2.41 Å, the nearest two 157° apart). O6 has 3 Mo (1 at 1.93, 1 at 2.07 and 1 at 2.33 Å, the nearest two 106° apart) and 1 K at 2.98 Å. O7 has 1 Mo at 1.68 Å and 2 K at 2.89 and 2.96 Å. The shortest Mo–Mo distance is 3.21 Å and K–Mo 3.86 Å.", "Formation energy: −2.170 eV per atom, from bcc K (space group Im-3m), bcc Mo (space group Im-3m) and O₂ molecules.", "Magnetism: no moments. No lower state came from starting with parallel or opposed spins.", "Band gap (r²SCAN): 0.74 eV, indirect, from the zone-boundary point k = (0.5, 0.5, 0) to a point near k = (0.01, 0.5, −0.31). The least direct gap is 0.77 eV, at the zone-boundary point k = (0.5, 0.5, 0). Here k is in the reciprocal axes of the conventional cell."]}, "run_times": {"this_calculation": ["The learned potential PET-MAD, first guess at the structure, which DFT may not use (26 atoms): 11 s on 4 vCPUs (Intel Xeon).", "VASP, r²SCAN single point, 3 runs (26 atoms, 18 k-points, light settings): from 4.5 min to 12 min (spin-polarised) on 4 vCPUs (AMD EPYC), summing to 28 min.", "VASP, r²SCAN single point (26 atoms, 60 k-points): 4.7 min on 16 vCPUs (AMD EPYC).", "The learned potential PET-OMat, finite-difference Hessian to precondition DFT's relaxation (26 atoms): 13 s on 4 vCPUs (Intel Xeon).", "VASP, r²SCAN relaxation (26 atoms, 18 k-points, 5 steps): 9.1 min on 16 vCPUs (Intel Xeon).", "VASP, r²SCAN single point with band energies (26 atoms, 60 k-points, bands at 171 k-points): 24 min on 16 vCPUs (Intel Xeon).", "Together these used 12 vCPU-hours."]}}